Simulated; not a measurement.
{"formula": "Ba2Rh4InSb3", "space_group": "P-4m2", "property": "magnetic moments under pressure", "method": {"name": "r²SCAN, from cells of slightly less and more volume with the shape and atoms relaxed, at 0 K", "program": "dft", "known_error": "In our tests of r²SCAN on three strongly magnetic metals, the net moment's fall with pressure was within 12% of the measured one in two of them, but three times too small in YFe₂, and in 29 crystals whose d ln m/d ln V was 1 or more, another meta-GGA found no magnetic order in half, and typically differed by a factor of two in the rest."}, "notes": ["The values leave out spin–orbit coupling.", "The remaining notes are on the crystal's structure and ground state.", "The magnetic orders were compared without spin–orbit coupling, which is strong on Rh, and can change which is lowest."], "caution": "Some of these results are doubtful; see the notes after them.", "values": {"log_moment_slope_with_log_volume": 2.99, "hydrostatic_bulk_modulus_GPa": 93.2}, "structure": {"cell": {"a": 4.639, "c": 10.754}, "sites": [["Ba", "2g", 0, 0.5, 0.2481], ["Rh", "1a", 0, 0, 0], ["Rh", "1b", 0.5, 0.5, 0], ["Rh", "2g", 0, 0.5, 0.6276], ["In", "1c", 0.5, 0.5, 0.5], ["Sb", "1d", 0, 0, 0.5], ["Sb", "2g", 0, 0.5, 0.8758]], "relaxed_in": "r²SCAN", "starting_structure": "a calculated one from the Alexandria database"}, "ground_state": {"method": "r²SCAN", "program": "dft", "energy_above_hull_meV_per_atom": 53, "magnetic_order": "antiferromagnetic", "kind_of_order_is_decided_in_this_method": false}, "notes_on_the_results": {"notes": ["With 2% less and more volume (steps of 0.02 in ln V), and the shape and atoms relaxed, in the same magnetic order, the pressure changes by +1.96 and −1.77 GPa, which is a bulk modulus of 93.2 GPa. Each 1% of volume changes a by 0.36% and c by 0.28%.", "The integral of the spin density's size, which is 0.09 μB per atom, changes by −5.67% when squeezed and by +6.29% when stretched, so d ln m/d ln V is 2.99.", "Its elastic constants didn't settle whether the structure is mechanically stable, and these results are for it with its symmetry kept.", "The remaining notes are on the crystal's structure and ground state.", "The magnetic order is undecided, since the lowest states are too close to rank with confidence. DFT often gives a metal weak moments that the real one lacks, so this one's may not be real."]}, "run_times": {"this_property": ["r²SCAN relaxation in a fixed cell, 5 runs (20 atoms, 256 k-points, spin-polarised): from 68 s (1 step) to 2.0 min (4 steps) on 16 vCPUs (AMD EPYC), summing to 7.0 min."]}}